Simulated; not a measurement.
{"formula": "TlSbS2", "space_group": "P-1", "property": "relaxed structure and ground state", "method": {"name": "r²SCAN0", "program": "dft", "in_general": "The crystal is relaxed with density functional theory in a plane-wave PAW code, using r²SCAN0, a hybrid of r²SCAN with a quarter of exact exchange, with spin. DFT starts from a learned potential's guess (PET-MAD or PET-OMat) where that lies near the starting structure, and from the starting structure too where the guess goes far. A few collinear magnetic orders are tried wherever a moment survives, and the relaxation keeps the starting symmetry unless such an order lowers it. All this is at 0 K, for perfectly ordered crystals, without zero-point energy, spin–orbit coupling, a Hubbard U or long-range dispersion forces. Here r²SCAN relaxes each crystal first and searches its magnetic orders. r²SCAN0 then relaxes it again on a coarser k-mesh, and its energy is corrected to the usual mesh by the change that r²SCAN shows between the two. In HSE06, where we tested it, that leaves an error of about 2 meV per atom in an insulator, and up to 20 in a metal. Where both functionals give a crystal no moments and a gap of over 0.15 eV, and r²SCAN shows that the coarser mesh displaces its structure, that is corrected in the same way.", "caveats": ["Here k is in the reciprocal axes of the conventional cell. r²SCAN0 is meant for wide gaps. In our tests, those that it put under 5 eV were 0.8 eV too wide on average.", "Spin–orbit coupling, which is left out, may narrow this gap. In our tests on 202 insulators with thallium, pooled over methods from PBE and r²SCAN to hybrids and G₀W₀, it took 0.15 eV off the gap in the median, and up to 1.0."]}, "structure": {"cell": {"a": 6.252, "b": 6.484, "c": 11.86, "alpha": 100.87, "beta": 98.19, "gamma": 104.13}, "sites": [["Tl", "2i", 0.0615, 0.3057, 0.1643], ["Tl", "2i", 0.3984, 0.7193, 0.5857], ["Sb", "2i", 0.0947, 0.2047, 0.6597], ["Sb", "2i", 0.4706, 0.793, 0.0953], ["S", "2i", 0.0864, 0.1785, 0.4037], ["S", "2i", 0.1348, 0.2057, 0.8791], ["S", "2i", 0.4891, 0.8206, 0.8639], ["S", "2i", 0.5101, 0.7878, 0.3232]], "relaxed_in": "r²SCAN0", "starting_structure": "a measured one from the Crystallography Open Database", "before_relaxation": {"space_group": "P-1", "cell": {"a": 6.123, "b": 6.293, "c": 11.838, "alpha": 101.34, "beta": 98.39, "gamma": 103.21}, "sites": [["Tl", "2i", 0.0616, 0.3084, 0.1619], ["Tl", "2i", 0.3944, 0.7154, 0.582], ["Sb", "2i", 0.0961, 0.2163, 0.6583], ["Sb", "2i", 0.4641, 0.7844, 0.093], ["S", "2i", 0.088, 0.18, 0.4044], ["S", "2i", 0.132, 0.221, 0.8806], ["S", "2i", 0.485, 0.811, 0.8603], ["S", "2i", 0.499, 0.778, 0.3231]]}}, "values": {"volume_Å3_per_atom": 28.05, "density_g_per_cm3": 5.78, "formation_energy_eV_per_atom": -0.429, "band_gap_eV": 2.97, "least_direct_gap_eV": 2.99, "magnetic_order": "none"}, "measured": ["Measured at an unlisted temperature: a = 6.123 Å, b = 6.293 Å, c = 11.838 Å, α = 101.34°, β = 98.39° and γ = 103.21° (Rey et al., Acta Crystallographica C, 1983; COD 9007704). The relaxed volume is 5.2% larger. In the measured cell, the relaxed fractional coordinates put every atom within 0.10 Å of its measured place."], "notes_on_the_results": {"notes": ["Relaxed TlSbS₂: space group P-1, 16 atoms in the primitive cell, 28.05 Å³ per atom, 5.78 g/cm³", "Neighbours: Tl1 has 6 S at 3.10 to 3.63 Å [1 more S at 3.76 Å]. Tl2 has 6 S at 3.06 to 3.66 Å, 1 Sb at 3.74 Å and 1 Tl at 3.76 Å [1 more S at 3.79 Å]. Sb1 has 4 S (3 at 2.39 to 2.58 and 1 at 3.00 Å) [SbS₄, all to one side, with angles of 84 to 174°]. Sb2 has 4 S at 2.40 to 2.80 Å [SbS₄, all to one side, with angles of 86 to 173°]. S1 has 2 Sb at 2.39 and 3.00 Å and 4 Tl at 3.10 to 3.66 Å. S2 has 2 Sb at 2.44 and 2.58 Å (94° apart) and 2 Tl at 3.16 and 3.44 Å. S3 has 2 Sb at 2.40 and 2.80 Å (94° apart) and 3 Tl (1 at 3.16, 1 at 3.18 and 1 at 3.29 Å). S4 has 2 Sb at 2.44 and 2.69 Å (92° apart) and 3 Tl (1 at 3.06, 1 at 3.37 and 1 at 3.63 Å). The shortest Sb–Sb distance is 3.68 Å.", "The strongest bonds, judged by their lengths, form layers, and the shortest contact between those is Tl–S at 3.63 Å.", "DFT ends in this structure both from the starting structure and from a learned potential's guess. Those two relaxations were in r²SCAN, from whose result r²SCAN0 went on.", "Formation energy: −0.429 eV per atom, from hcp Tl (space group P6_3/mmc), rhombohedral Sb (space group R-3m) and orthorhombic S₈ (space group Fddd).", "Magnetism: no moments.", "r²SCAN had relaxed the crystal to 27.96 Å³ per atom.", "Band gap (r²SCAN0): 2.97 eV, indirect, from a point near k = (−0.43, 0.15, 0.18) to a point near k = (0.42, −0.4, 0.3). The least direct gap is 2.99 eV, at a point near k = (−0.43, 0.15, 0.18). Spin–orbit coupling, which is left out, may narrow this gap. In our tests on 202 insulators with thallium, pooled over methods from PBE and r²SCAN to hybrids and G₀W₀, it took 0.15 eV off the gap in the median, and up to 1.0. On this structure r²SCAN's gap is 1.80 eV, and its least direct gap is 1.81 eV. Here k is in the reciprocal axes of the conventional cell. r²SCAN0 is meant for wide gaps. In our tests, those that it put under 5 eV were 0.8 eV too wide on average."]}, "run_times": {"this_calculation": ["r²SCAN single point, 3 runs (16 atoms): from 6 s (24 k-points, spin-polarised) to 8 s (100 k-points) on 16 vCPUs (AMD EPYC), summing to 22 s.", "r²SCAN single point (16 atoms, 18 k-points): 32 s on 4 vCPUs (Intel Xeon).", "r²SCAN relaxation, 4 runs (16 atoms): from 6 s (18 k-points, 6 steps) to 30 s (100 k-points, 7 steps) on 16 vCPUs (AMD EPYC), summing to 54 s.", "r²SCAN0 relaxation (16 atoms, 18 k-points, 9 steps): 85 s on 16 vCPUs (AMD EPYC).", "r²SCAN single point with band energies, 3 runs (16 atoms, 24 k-points): from 5 s (bands at 30 k-points) to 25 s (bands at 132 k-points) on 16 vCPUs, summing to 37 s.", "r²SCAN0 single point with band energies (16 atoms, 24 k-points, bands at 5 k-points): 31 s on 32 vCPUs (Intel Xeon).", "Together these used 71 vCPU-minutes."]}}